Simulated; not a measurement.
{"series": "Core levels of the products of the adsorption of the compounds MF3 on bare Si₀.₅Ge₀.₅(100), with buckled dimers (p(2×2))", "what_changes": "the central atom M", "about": "These values are gathered from the members' own records, and the series may have further members that aren't given here. A pair of members is compared in the methods that have both. The methods disagree on it if two put it in opposite orders, each by more than any stated margin, and it's otherwise too close to tell if one is within that margin. Signs are counted likewise. A percentage is null where the mean size is within the margin. Agreement between methods doesn't show that they're right.", "quantities": [{"quantity": "shift of the named atom's line from the free molecule's, in eV", "methods_and_checks": ["Plane-wave PAW DFT in VASP 6.6.1, as the difference of total energies with and without a core hole, corrected on a surface for the hole's periodic images. Each functional takes the same structure, which r²SCAN+rVV10 in our DFT code relaxed, mostly from a learned potential's proposal. Each element's binding energies are tied to one measured line, so the functionals' agreement on their size shows little, and it's their changes between members that test them. The runs have a frozen core, and on our test molecules r²SCAN's 2p shifts of Al, Si, P and S were on average 6 to 7% larger than all-electron PySCF's, by up to 0.6 eV, and some metals' were off by as large a share or more. A small shift whose initial- and final-state parts nearly cancel can be off by a larger one. A member with unlike atoms of an element gives the sort that its note names. Unless the quantity names an element, that atom can be of another element from one member to the next, as the one that binds comes first. Outside metals each face has its own zero, its vacuum level, so a change of binding energy between faces includes that of their potentials, and spectra wouldn't show it as it stands. Members can differ in their site and coverage, and their own records have the known errors."], "members": [{"member": "BF3", "note": "1s of B in BF2, bonded to 2 F, and to Ge of the surface; counted from free BF3's B bonded to 3 F; its own record has a doubt; its sort is unchecked against measurements. Its energy was slow to settle, probably as electrons drifted into a level that the hole pulls down, so every functional's value may include some or all of that transfer.", "r²SCAN": -5.39, "HSE06": -5.31, "PBEsol": -5.23}, {"member": "NF3", "note": "1s of F, bonded to Si of the surface; counted from free NF3's F bonded to N", "r²SCAN": -4.44, "HSE06": -4.64, "PBEsol": -4.51}, {"member": "ClF3", "note": "2p3/2 of Cl, bonded to Ge of the surface; counted from free ClF3's Cl bonded to 3 F", "r²SCAN": -9.55, "HSE06": -9.93, "PBEsol": -9.37}], "agreement": {"margin": 0.1, "all methods": {"on_each_member's_sign": {"agree": 3, "disagree": 0}, "on_each_pair's_order": {"agree": 3, "disagree": 0}}, "HSE06 against r²SCAN": {"on_each_member's_sign": {"agree": 3, "disagree": 0}, "on_each_pair's_order": {"agree": 3, "disagree": 0}, "mean_difference": -0.167, "mean_absolute_difference_as_percent_of_the_mean_size": 3.4, "mean_absolute_difference_in_changes_between_members_as_percent_of_their_mean_size": 9.0}, "PBEsol against r²SCAN": {"on_each_member's_sign": {"agree": 3, "disagree": 0}, "on_each_pair's_order": {"agree": 3, "disagree": 0}, "mean_difference": 0.09, "mean_absolute_difference_as_percent_of_the_mean_size": 2.1, "mean_absolute_difference_in_changes_between_members_as_percent_of_their_mean_size": 4.9}}}, {"quantity": "F 1s binding energy from the clean face's vacuum level, in eV", "methods_and_checks": ["Plane-wave PAW DFT in VASP 6.6.1, as the difference of total energies with and without a core hole, corrected on a surface for the hole's periodic images. Each functional takes the same structure, which r²SCAN+rVV10 in our DFT code relaxed, mostly from a learned potential's proposal. Each element's binding energies are tied to one measured line, so the functionals' agreement on their size shows little, and it's their changes between members that test them. The runs have a frozen core, and on our test molecules r²SCAN's 2p shifts of Al, Si, P and S were on average 6 to 7% larger than all-electron PySCF's, by up to 0.6 eV, and some metals' were off by as large a share or more. A small shift whose initial- and final-state parts nearly cancel can be off by a larger one. A member with unlike atoms of an element gives the sort that its note names. Unless the quantity names an element, that atom can be of another element from one member to the next, as the one that binds comes first. Outside metals each face has its own zero, its vacuum level, so a change of binding energy between faces includes that of their potentials, and spectra wouldn't show it as it stands. Members can differ in their site and coverage, and their own records have the known errors."], "members": [{"member": "BF3", "note": "1s of F, bonded to Si of the surface; its sort is unchecked against measurements", "r²SCAN": 690.36, "HSE06": 690.21, "PBEsol": 690.28}, {"member": "NF3", "note": "1s of F, bonded to Si of the surface", "r²SCAN": 690.35, "HSE06": 690.21, "PBEsol": 690.26}, {"member": "ClF3", "note": "1s of F, bonded to Si of the surface; the mean of 1 at 689.88 and 2 at 690.34 in r²SCAN", "r²SCAN": 690.19, "HSE06": 690.04, "PBEsol": 690.12}], "agreement": {"margin": 0.1, "all methods": {"on_each_member's_sign": {"agree": 3, "disagree": 0}, "on_each_pair's_order": {"agree": 2, "disagree": 0, "too_close_to_tell": 1}}, "HSE06 against r²SCAN": {"on_each_member's_sign": {"agree": 3, "disagree": 0}, "on_each_pair's_order": {"agree": 2, "disagree": 0, "too_close_to_tell": 1}, "mean_difference": -0.147, "mean_absolute_difference_as_percent_of_the_mean_size": 0.0, "mean_absolute_difference_in_changes_between_members_as_percent_of_their_mean_size": 5.9}, "PBEsol against r²SCAN": {"on_each_member's_sign": {"agree": 3, "disagree": 0}, "on_each_pair's_order": {"agree": 2, "disagree": 0, "too_close_to_tell": 1}, "mean_difference": -0.08, "mean_absolute_difference_as_percent_of_the_mean_size": 0.0, "mean_absolute_difference_in_changes_between_members_as_percent_of_their_mean_size": 11.8}}}, {"quantity": "shift from the substrate's own line, of a surface atom that the species has changed, in eV", "methods_and_checks": ["Plane-wave PAW DFT in VASP 6.6.1, as the difference of total energies with and without a core hole, corrected on a surface for the hole's periodic images. Each functional takes the same structure, which r²SCAN+rVV10 in our DFT code relaxed, mostly from a learned potential's proposal. Each element's binding energies are tied to one measured line, so the functionals' agreement on their size shows little, and it's their changes between members that test them. The runs have a frozen core, and on our test molecules r²SCAN's 2p shifts of Al, Si, P and S were on average 6 to 7% larger than all-electron PySCF's, by up to 0.6 eV, and some metals' were off by as large a share or more. A small shift whose initial- and final-state parts nearly cancel can be off by a larger one. A member with unlike atoms of an element gives the sort that its note names. Unless the quantity names an element, that atom can be of another element from one member to the next, as the one that binds comes first. Outside metals each face has its own zero, its vacuum level, so a change of binding energy between faces includes that of their potentials, and spectra wouldn't show it as it stands. Members can differ in their site and coverage, and their own records have the known errors."], "members": [{"member": "BF3", "note": "3d5/2 of surface Ge bonded to 3 Si, and to B of the species; its sort is unchecked against measurements", "r²SCAN": 0.14, "HSE06": 0.18, "PBEsol": 0.13}, {"member": "NF3", "note": "2p3/2 of surface Si bonded to Si and Ge, and to F and N of the species", "r²SCAN": 1.3, "HSE06": 1.31, "PBEsol": 1.14}, {"member": "ClF3", "note": "2p3/2 of surface Si bonded to Si and 2 Ge, and to F of the species", "r²SCAN": 1.07, "HSE06": 1.09, "PBEsol": 0.96}], "agreement": {"margin": 0.1, "all methods": {"on_each_member's_sign": {"agree": 3, "disagree": 0}, "on_each_pair's_order": {"agree": 3, "disagree": 0}}, "HSE06 against r²SCAN": {"on_each_member's_sign": {"agree": 3, "disagree": 0}, "on_each_pair's_order": {"agree": 3, "disagree": 0}, "mean_difference": 0.0233, "mean_absolute_difference_as_percent_of_the_mean_size": 2.8, "mean_absolute_difference_in_changes_between_members_as_percent_of_their_mean_size": 2.6}, "PBEsol against r²SCAN": {"on_each_member's_sign": {"agree": 3, "disagree": 0}, "on_each_pair's_order": {"agree": 3, "disagree": 0}, "mean_difference": -0.0933, "mean_absolute_difference_as_percent_of_the_mean_size": 11.2, "mean_absolute_difference_in_changes_between_members_as_percent_of_their_mean_size": 12.9}}}]}